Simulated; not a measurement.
{"formula": "CaGaTeO5", "space_group": "C2/c", "property": "Bader charges", "method": {"name": "r²SCAN, with Bader's analysis of the density", "program": "our DFT code", "known_error": "In our tests on over 100 crystals, our DFT code's and VASP's mean charges of an element differed by 0.01 e in the median, and by about 0.3 e at most, in perchlorates, where our DFT code's match a calculation with all the electrons."}, "notes": ["Sites are numbered by element in the order of the structure's list, and are given only where an element's atoms differ by 0.05 e or more.", "A Bader charge is not an oxidation state: in a salt it's usually smaller, and in an alloy it also counts how the atoms share the space.", "Our own script averages the atoms' charges, and gives any maximum of the density on a bond between two like atoms of a non-metal or metalloid to those atoms.", "Electrons between the atoms, as in an electride, count as an atom's unless the density has a maximum there.", "The values leave out spin–orbit coupling."], "caution": "The crystal's structure or ground state is in some doubt; see the notes after the results.", "values": {"mean_charges_e": {"Ca": 1.66, "Ga": 1.92, "Te": 2.9, "O": -1.29}, "charges_of_unlike_sites_e": {"O1": -1.24, "O2": -1.31, "O3": -1.31}, "mean_basin_volumes_Å3": {"Ca": 12.7, "Ga": 9.1, "Te": 10.9, "O": 14.9}}, "structure": {"cell": {"a": 6.834, "b": 9.178, "c": 7.538, "beta": 114.71}, "sites": [["Ca", "4e", 0, 0.3336, 0.25], ["Ga", "4e", 0, 0.6843, 0.25], ["Te", "4a", 0, 0, 0], ["O", "4e", 0, 0.0746, 0.25], ["O", "8f", 0.1117, 0.2051, 0.61], ["O", "8f", 0.1857, 0.4485, 0.9227]], "relaxed_in": "r²SCAN", "starting_structure": "a calculated one from the Alexandria database"}, "ground_state": {"method": "r²SCAN", "program": "our DFT code", "energy_above_hull_meV_per_atom": 136, "magnetic_order": "none"}, "notes_on_the_results": {"notes": ["The remaining notes are on the crystal's structure and ground state.", "By the formula's charges, its Te has a partly filled s shell, so in the real crystal those ions may split into two valences and open a gap. In our tests BaBiO₃, SrBiO₃ and BiO₂ were metals with one Bi site, but had gaps in lower forms with two."]}, "run_times": {"this_property": ["Our DFT code, r²SCAN single point with Bader charges (16 atoms, 512 k-points): 21 s on 16 vCPUs (AMD EPYC)."]}}